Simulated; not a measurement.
{"step": "Si2Cl6* → 2 SiCl3*", "covered_by": "(Cp)*, 3 in the cell, or 1.9 a nm²", "abbreviations": {"Cp": "cyclopentadienyl, C5H5"}, "face": "NiSi(111)", "about": "Part of a network of reactions for the thermal atomic layer deposition of NiSi on itself. The slab was cut from the crystal at rev-vdW-DF2's lattice (a = 5.156, b = 3.364, c = 5.600 Å), and is 8.2 Å thick, with its lowest 57% of atoms held and Ni and Si outermost. In rev-vdW-DF2 it had the lowest surface energy, by only 1 to 3%, of 39 endings of 9 low-index faces that aren't polar, each in its smallest cell, at chemical potentials midway between those of the film's equilibria with its two neighbouring solids. In rev-vdW-DF2's tests of this slab with Cl, CO and an adatom, a finer k-mesh than the energies' moved an energy of adsorption by up to 0.01 eV (0.8%), a wider cell (where the site was the same) by 0.009 eV (0.7%), and more held layers by 0.03 eV (2.3%), where the percentages are of those energies' mean size.", "method": "Plane-wave PAW DFT in our DFT code. rev-vdW-DF2 made the structures and vibrations, from starts that learned potentials proposed, and r²SCAN+rVV10, optB88-vdW and RPBE are single points on those structures. optB88-vdW is close kin to rev-vdW-DF2, so their agreement shows little. RPBE has no dispersion, so it binds large fragments too weakly, to the slab and to each other. A star marks what is adsorbed. Energies are electronic, with no zero-point energy unless they say so. PET-MAD ran with D3 dispersion. The slab is Ni56Si64, with its lowest 68 atoms held, in a cell of 1.54 nm² by 27.5 Å, with a dipole correction. Its k-mesh is 2×2 shifted for structures and 3×3 shifted for energies, which are extrapolated from a Gaussian smearing of 0.2 eV. Each energy had a search for lower electronic states. rev-vdW-DF2's also tested for a magnet, and the other methods have spin only where it found one. In a bond or a structure the slab's atoms are marked (s) and the layer's (l), and z is from the slab's highest atom under the layer alone. Atoms count as bonded within 1.22 times the sum of their covalent radii plus 0.1 Å, and hollows of different stacking aren't told apart. Wavenumbers are with the slab held still, so by the reduced mass the stretch of a bond to one of its atoms is too low, by up to about half where that atom is much the lighter. The layer is held still too, so the stretch of a heavy atom's bond to one of its light atoms can be several times too low. The layer's copies are spectators, and whatever the equation names is added to them. Every structure has that same count, which stay whole on the slab but are arranged anew, and its energy is taken against the layer alone, as its own search arranged it, which needn't be the lowest way. What is added can squeeze the spectators into the rest of a small cell, which can cost more than on a wide face at this coverage. Only a metal atom that is added, bare or in a complex, may bond to spectators, and not if one of its ligands is their like. Any other bond to one counts as another species, and so as another step. Whether such a layer would form, or last at a process's temperature, isn't tested here. Each reactant and product is at its lowest found, in a cell of its own with the whole layer. But Si2Cl6* was sought by landing the free molecule, so a lower form may lie behind a barrier. A path may pass through such a form, and the values still count from the given one.", "the_layer_alone_in_rev-vdW-DF2": {"copies_by_their_bonds": {"C to 1 Si (×3)": 3}}, "search": "The learned potential PET-MAD began 36 scans and 80 guesses with the bonds half made, and refined the lowest. DFT tried 1 of its lowest paths, and a lower one may exist. Moves between sites, of the spectators too, are taken to be faster than the step.", "known_errors": ["Against 15 barriers of small molecules on Ru, Rh, Ir and NiAl, derived from measurements (three are those of functionals that match molecular beams, one of them RPBE), the mean absolute error was 0.41 eV (46% of the mean size) in rev-vdW-DF2, 0.50 (55%) in r²SCAN+rVV10, 0.35 (39%) in optB88-vdW and 0.16 (18%) in RPBE. On average rev-vdW-DF2 put the 7 from the gas 0.56 eV (77%) too low, the 5 splittings on the surface 0.29 eV (31%) too low and the 3 recombinations 0.28 eV (22%) too high. In rev-vdW-DF2, 29 differences between them of over 0.2 eV (0.87 on average) were 58% off, and 86% had the right sign. So rev-vdW-DF2 missed our pass mark (0.2 eV and 25%, with differences under 50% off and 85% right in sign). RPBE met it. Trends between faces are barely tested. No measured case had a halogen, a precursor or a large ligand, or was on Mo or a silicide.", "That check is of clean faces. Among spectators only two values were checked, water's binding among O on Ru and CO's barrier to burning among O on Rh (with 0.44 of a layer, against the measured 0.5), and the mean absolute error was 0.18 eV (20% of the mean size) in rev-vdW-DF2, 0.33 (37%) in r²SCAN+rVV10, 0.18 (21%) in optB88-vdW and 0.27 (30%) in RPBE. These are too few for a pass.", "A lower arrangement may exist. A fragment that is no step's reactant has seldom had such a start.", "Of 161 random states and tops on covered faces, a search twice as long from another seed found one lower by over 0.1 eV for 29 (18%), by 1.12 eV at most, and only a higher one for 25. It found one for 1 of the 2 that had none.", "In 14 random cases with no spin in the narrower cells, VASP's r²SCAN+rVV10 gave the saddles' heights over their two ends within 0.008 eV of this program's on average (1.0% of their mean size), and 0.04 eV at worst."], "outcome": "The top is a saddle that was converged on DFT's forces, with a negative curvature along its mode. DFT relaxations from its two sides gave the structures before and after it. Those could stop at 0.05 eV/Å, so either may be a shelf and no true minimum. It's the highest point of a path of several stages, not all of which DFT followed.", "top_above_the_free_molecule_eV": {"covered": {"rev-vdW-DF2": -0.1, "r²SCAN+rVV10": 0.04, "optB88-vdW": -0.26, "RPBE": 1.91, "range": "2.17 eV, 376% of their mean size (0.30 eV without RPBE)", "signs": "differ"}}, "in_rev-vdW-DF2": {"apart": {}, "along_the_path": {"before": {"eV_against_the_top_on_the_structures_mesh": -1.07, "parting_Si2–Si5_Å": 2.4, "bonded": "Si to 1 Si; Cl to 1 Ni"}, "top": {"eV_against_the_top_on_the_structures_mesh": 0.0, "parting_Si2–Si5_Å": 3.21, "bonded": "Si to 1 Si; Cl to 1 Ni"}, "after": {"eV_against_the_top_on_the_structures_mesh": -0.42, "parting_Si2–Si5_Å": 4.2, "bonded": "Si to 1 Si"}}, "at_the_top": {"bonds_to_the_slab_Å": {"Si5–Si(s)": [2.37], "Cl8–Ni(s)": [2.51]}, "own_bonds_Å": {"Cl1–Si2": 2.15, "Si2–Cl3": 2.14, "Si2–Cl4": 2.19, "Si5–Cl6": 2.12, "Si5–Cl7": 2.1, "Si5–Cl8": 2.18}, "bader_charge_e": -1.0, "bader_charges_e": {"Cl1": -0.73, "Si2": 1.59, "Cl3": -0.72, "Cl4": -0.74, "Si5": 1.71, "Cl6": -0.73, "Cl7": -0.71, "Cl8": -0.66}, "work_function_eV": {"the_layer_alone": 3.72, "with_it": 5.13}, "wavenumbers_cm-1": "102i 35 37 47 58 64 66 80 90 102 124 136 157 166 182 203 218 255 364 381 419 429 442 500", "to_the_nearest_spectators_Å": ["Cl4–H(l) 2.45", "Cl4–H(l) 2.52", "Cl1–H(l) 2.52"], "structure_Å": "Cl1 0.00 0.00 4.44; Si2 0.52 -1.76 3.33; Cl3 0.78 -3.08 5.00; Cl4 -1.46 -2.43 2.68; Si5 3.45 -2.67 2.37; Cl6 5.11 -3.79 3.07; Cl7 3.63 -1.09 3.74; Cl8 2.11 -4.39 2.34; Si(s) 3.66 -2.54 0.01; Ni(s) 2.30 -4.47 -0.16; H(l) -3.54 -1.15 2.49; H(l) -2.33 -4.77 2.42; H(l) -0.40 1.07 2.19"}}, "notes": ["In rev-vdW-DF2 the minimum just before the top lies 0.47 eV below the lowest state that the reactant's own search found, so no energy or rate is taken from that state.", "Some of the clean face's values are from a cell of another width.", "The clean face's top is no saddle.", "The two faces' tops are bound in unlike ways, so their difference includes a change of path."], "doubts": ["Some of these results are doubtful; see the notes after them."], "notes_on_the_results": {"doubts": ["Past the top one product has yet to bond to the surface. DFT didn't follow the rest of the way, so the barrier may be too low."]}, "run_times": ["a search for a fragment's layers with the learned potential PET-MAD (200 atoms): 3,803 s on 16 vCPUs (AMD EPYC).", "anneals by molecular dynamics, and relaxations with a learned potential, and not DFT (150 atoms): 98 s on one shared H100.", "relaxations with a learned potential, and not DFT (150 atoms): 2 s on one shared H100.", "rev-vdW-DF2 relaxation of a slab in our DFT code, 4 runs (150 atoms): 101 to 175 s each on 16 vCPUs (AMD EPYC).", "rev-vdW-DF2 single point on a slab in our DFT code, with a search for lower electronic states, 3 runs (150 to 158 atoms): 179 to 761 s each on 16 vCPUs (AMD EPYC, Intel Xeon).", "a search for a fragment's poses with the learned potential PET-MAD (128 atoms): 609 s on 16 vCPUs (AMD EPYC).", "a search for a step's saddles with the learned potential PET-MAD, 2 runs (128 to 158 atoms): 4,115 to 5,934 s each on 16 vCPUs (AMD EPYC).", "a search for a fragment's poses among spectators with the learned potential PET-MAD (158 atoms): 1,545 s on 16 vCPUs (Intel Xeon).", "rev-vdW-DF2 search for a saddle and its ends in our DFT code, with the learned potential PET-MAD choosing the steps (158 atoms): 1,356 s on 16 vCPUs (AMD EPYC).", "r²SCAN+rVV10 single point on a slab in our DFT code, with a search for lower electronic states, 2 runs (150 to 158 atoms): 307 to 489 s each on 16 vCPUs (AMD EPYC, Intel Xeon).", "optB88-vdW single point on a slab in our DFT code, with a search for lower electronic states, 2 runs (150 to 158 atoms): 88 to 125 s each on 16 vCPUs (AMD EPYC).", "RPBE single point on a slab in our DFT code, with a search for lower electronic states, 2 runs (150 to 158 atoms): 64 to 120 s each on 16 vCPUs (AMD EPYC, Intel Xeon).", "rev-vdW-DF2 force constants of an adsorbate by finite differences in our DFT code, 2 runs (158 atoms): 588 to 2,850 s each on 16 vCPUs (AMD EPYC, Intel Xeon)."]}